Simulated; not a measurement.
{"formula": "C9H14BrN", "space_group": "P2_1", "property": "spin–orbit splittings at the band edges", "method": {"name": "r²SCAN with spin–orbit coupling", "program": "dft", "known_error": "In our tests on 11 semiconductors with no atom heavier than tellurium, r²SCAN's split-off energies were typically 5% under the measured ones (in Carrier and Wei, arXiv:cond-mat/0403409), while its gaps are usually too narrow, and its spin splittings have had only one test against measurement (Sakano et al., arXiv:1205.3005)."}, "notes": ["The bands, and so the gap, were made self-consistent with spin–orbit coupling, with no atom moved.", "Coordinates of k are in the reciprocal axes of the conventional cell.", "The remaining notes are on the crystal's structure and ground state.", "In a crystal of molecules, the gap in r²SCAN+rVV10 was typically 35 to 45% narrower than by G₀W₀ in our tests."], "values": {"r²SCAN_gap_without_the_coupling_eV": 4.37, "r²SCAN_gap_with_the_coupling_eV": 4.37, "valence_top_at": "near k = (0.5, 0.42, 0)", "conduction_bottom_at": "Γ", "valence_spin_splitting_meV": 2, "conduction_spin_splitting_meV": 0, "conduction_spin_splitting_coefficient_α_eV_Å": "under 0.05"}, "structure": {"cell": {"a": 5.161, "b": 8.126, "c": 11.404, "beta": 95.23}, "sites": [["C", "2a", -0.0005, 0, 0.2576], ["C", "2a", 0.0155, 0.0856, 0.4714], ["C", "2a", 0.0956, 0.2907, 0.1897], ["C", "2a", 0.1233, -0.001, 0.3822], ["C", "2a", 0.133, 0.0824, 0.5861], ["C", "2a", 0.1509, 0.1086, 0.1782], ["C", "2a", 0.3519, 0.9095, 0.4098], ["C", "2a", 0.3608, 0.9934, 0.6129], ["C", "2a", 0.4695, 0.9066, 0.5243], ["H", "2a", -0.005, 0.8744, 0.2228], ["H", "2a", 0.0456, 0.1495, 0.6547], ["H", "2a", 0.1007, 0.5802, 0.9786], ["H", "2a", 0.1087, 0.817, 0.8383], ["H", "2a", 0.1624, 0.6551, 0.5486], ["H", "2a", 0.1378, 0.9339, 0.0453], ["H", "2a", 0.1307, 0.3277, 0.2816], ["H", "2a", 0.2022, 0.5426, 0.7454], ["H", "2a", 0.2119, 0.1196, -0.0003], ["H", "2a", 0.2207, 0.3647, 0.1381], ["H", "2a", 0.3588, 0.0838, 0.197], ["H", "2a", 0.3544, 0.3352, 0.4567], ["H", "2a", 0.4358, 0.8395, 0.3413], ["H", "2a", 0.4527, 0.9934, 0.7023], ["N", "2a", 0.0906, 0.0568, 0.0527], ["Br", "2a", 0.447, 0.7207, 0.0838]], "relaxed_in": "r²SCAN+rVV10", "starting_structure": "a measured one from the Crystallography Open Database"}, "ground_state": {"method": "r²SCAN+rVV10", "program": "dft", "energy_above_hull_meV_per_atom": 99, "magnetic_order": "none"}, "notes_on_the_results": {"notes": ["Without the coupling, neither edge is a threefold level that lies clear of the other bands, so no split-off energy is given.", "Spins at the valence edge: the band's two branches lie 1.9 meV apart. The edge lies 0.064 Å⁻¹ from the zone-boundary point k = (0.5, 0.5, 0), where time reversal makes them meet, and 3.0 meV higher than the band there. That is more than the splitting, so the edge has been moved by something else, and no linear coefficient describes it.", "Spins at the conduction edge: the band's two branches lie within 1 meV of each other. Near Γ they have no splitting that is linear in k, or one with a coefficient under 0.05 eV Å.", "The remaining notes are on the crystal's structure and ground state.", "Its volume ends 5% smaller than in the measured structure from which it began. The calculation leaves out thermal and zero-point expansion."]}, "run_times": {"this_property": ["r²SCAN single point, 2 runs (50 atoms): 7 s (24 k-points) and 17 s (105 k-points) on 16 vCPUs (AMD EPYC).", "r²SCAN single point with band energies, 3 runs (50 atoms, 24 k-points): from 12 s (bands at 23 k-points) to 27 s (bands at 61 k-points) on 16 vCPUs, summing to 57 s.", "r²SCAN+SOC single point with band energies (50 atoms, 24 k-points, with a search for the band edges over many further k-points): 2.0 min on 16 vCPUs (AMD EPYC).", "Together these used 54 vCPU-minutes."]}}